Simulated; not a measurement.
{"formula": "Na2BiInCl6", "space_group": "R3", "property": "refractive index and optical absorption", "method": {"name": "r²SCAN+rVV10 by independent particles, moved to HSE06's gap, without excitons, local fields, phonons or spin–orbit coupling", "program": "dft", "known_error": "In our tests on 54 crystals with direct gaps over 1.2 eV, it missed the refractive index measured below the gap by 3% on average, while Abbe numbers were about a quarter too high, and absorption near the edge was often only half the measured."}, "notes": ["If p, d or f levels of Bi form a band edge, spin–orbit coupling mixes them, which can brighten a weak or forbidden transition, though not one that parity forbids.", "The onsets share the error of HSE06's gap. In our tests on 56 compounds of Tl, Pb or Bi, HSE06 without spin–orbit coupling missed the measured gap by 0.5 eV on average, and was usually too wide.", "Coordinates of k are in the reciprocal axes of the conventional cell.", "The remaining notes are on the crystal's structure and ground state.", "Without spin–orbit coupling, the gap in r²SCAN+rVV10 of a compound of Pb, Bi or Po can be far wider than the real one, as it is in PbTe and Bi₂Te₃.", "With spin–orbit coupling a gap in r²SCAN+rVV10 is usually too narrow, so it needn't be nearer the real one than the gap without."], "caution": "Some of these results are doubtful; see the notes after them.", "structure": {"cell": {"a": 7.153, "c": 19.02}, "sites": [["Na", "3a", 0, 0, 0], ["Na", "3a", 0, 0, 0.4824], ["Bi", "3a", 0, 0, 0.6805], ["In", "3a", 0, 0, 0.2023], ["Cl", "9b", 0.0144, 0.3459, 0.7509], ["Cl", "9b", 0.0212, 0.6025, 0.2548]], "relaxed_in": "r²SCAN+rVV10", "starting_structure": "a calculated one from the Alexandria database"}, "values": {"refractive_index_at_long_wavelengths": 1.94, "electronic_permittivity": 3.75, "refractive_index_at_589_nm": 2.02, "birefringence_at_long_wavelengths": 0.003, "birefringence_at_589_nm": 0.001, "abbe_number": 15, "onset_of_direct_absorption_at_1_per_μm_eV": 3.89, "onset_above_band_gap_eV": 0.06, "onset_of_direct_absorption_at_10_per_μm_eV": 3.91, "direct_absorption_at_589_nm_per_μm": 0, "efficiency_of_an_ideal_solar_cell_0.5_μm_thick_by_direct_absorption_percent": 0.1}, "ground_state": {"method": "r²SCAN+rVV10", "program": "dft", "energy_above_hull_meV_per_atom": 75, "magnetic_order": "none"}, "notes_on_the_results": {"notes": ["Every transition is moved up by 0.51 eV, which makes the least direct gap 3.89 eV, as in HSE06. The band gap in HSE06 is 3.83 eV, and without phonons nothing is absorbed between the two.", "The transition across r²SCAN+rVV10's least direct gap, at the zone-boundary point k = (0, 0.5, 1), is weak: its Kane energy 2|p|²/m is 0.82 eV, as a mean over polarisations (1.2 across c and 0.02 along c). The first transition at that point whose mean Kane energy is 1 eV or more lies 1.17 eV higher. But absorption is strong just above that gap, so the transition across the least direct gap doesn't describe the edge.", "Up to 11 eV, the mean ε₂, smoothed by 0.1 eV, has peaks of 4.3 at 4.1 eV, 5.8 at 5.4 eV and 7.6 at 6.2 eV.", "Spin–orbit coupling, which is left out, narrows the least direct gap by 1.20 eV, and may move the onsets by as much. The Abbe number would be lower, with the edge so near to blue light. A solar cell's efficiency could be far from this one."]}, "run_times": {"this_property": ["HSE06 single point with band energies (10 atoms, 25 k-points, bands at 5 k-points): 31 s on 16 vCPUs (Intel Xeon).", "r²SCAN+rVV10 single point with independent-particle optics (10 atoms, 4×4×4 k-mesh, 95 bands, k·p interpolation between the k-points): 46 s on 4 vCPUs (Intel Xeon).", "r²SCAN+rVV10 single point with independent-particle optics (10 atoms, 4×4×4 k-mesh, 1 k-point for the optics, 22 empty bands): 51 s on 4 vCPUs (Intel Xeon).", "Together these used 15 vCPU-minutes."]}}